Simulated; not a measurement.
{"formula": "LaCuHf2N4", "space_group": "Cmcm", "property": "point defect", "of": {"defect": "Zr on La's site"}, "method": {"name": "HSE06 supercell at one k-point, with the atoms held where r²SCAN left them after a search in PBEsol, and corrected for its size", "program": "VASP 6.6.1, with our DFT code for the band gap and the permittivities, and pydefect 0.10.1 for the correction"}, "notes": ["Only the nearest neighbours are listed, so longer bonds may be left out.", "A shallow level's depth isn't the hybrid's own, since the model takes its mass and permittivity from the study in r²SCAN."], "caution": "Some of these results are doubtful; see the notes after them.", "values": {"host_band_gap_eV": 1.01, "stable_charges": [1, 0], "further_charges_may_be_stable": true, "transition_levels": [{"charges": "+1/0", "above_valence_band_eV": 1.01, "below_conduction_band_eV": 0.0, "kind": "shallow donor"}]}, "structure": {"cell": {"a": 3.302, "b": 10.955, "c": 11.208}, "sites": [["La", "4c", 0, 0.1028, 0.25], ["Cu", "4c", 0, 0.8375, 0.25], ["Hf", "8f", 0, 0.3657, 0.0556], ["N", "4a", 0, 0, 0], ["N", "4c", 0, 0.4417, 0.25], ["N", "8f", 0, 0.2634, 0.6051]], "relaxed_in": "r²SCAN", "starting_structure": "a calculated one from the Alexandria database"}, "ground_state": {"method": "r²SCAN", "program": "our DFT code", "energy_above_hull_meV_per_atom": 38, "magnetic_order": "none"}, "notes_on_the_results": {"notes": ["Charges from +1 to −1 were calculated, in a supercell of 80 atoms whose images lie 9.9 Å apart. There, at one mean-value k-point, away from Γ, VASP relaxed ten defect structures with PBEsol, and then, with r²SCAN, the best at each charge that the defect held. A relaxation stops, often at its first step in the second functional, once it is predicted to gain under 4 meV more in the first or 8 meV in the second, and that gain is counted. One that runs out of steps may have up to 50 meV left. The size correction (after Kumagai and Oba) uses a static permittivity of 37 to 90 by axis, from our DFT code's perturbation theory with r²SCAN. That functional gives this crystal a direct gap of only 0.50 eV, so the permittivity is a rough one, from a coarse k-mesh that avoids the points of high symmetry.", "VASP then ran HSE06 on two of the defect's structures and on the perfect cell, with the atoms held. Those are the states that were stable in r²SCAN or might become so, with any other spin that lay lowest in PBEsol but that neither of the two could hold, and the hybrid hasn't tested any other charge. The valence-band top is the perfect cell's highest level, moved by r²SCAN's step from its k-point to the true top, and the gap of 1.0 eV is HSE06's by our DFT code. These values leave out spin–orbit coupling, which hardly changes the ground state's gap.", "As the Fermi level rises through the gap, the defect's charge goes from +1 to 0. (+1/0) is shallow: no deeper state of its electron was found, and a hydrogen-like model with a calculated band mass of 0.78 free-electron masses binds it by under 0.01 eV. No negative state was found to be stable in the gap.", "Counting from the valence-band top, the study from r²SCAN's energies, in the same gap, has (+1/0) shallow, under 0.01 eV from the conduction-band bottom by a hydrogen-like model.", "At a charge of +1, it has 5 N at 2.14 to 2.40 Å and 1 Cu at 2.74 Å, where La had 6 N at 2.42 to 2.74 Å and 1 Cu at 2.91 Å (of which 2 N are now 3.42 Å away), and lies 0.8 Å off the site.", "In HSE06 some of the charge is in a band at a charge of 0, so that state is left out.", "Where Zr has a partly filled d or f shell, its levels are less sure, since its structures and spins come from semilocal functionals, and a hybrid too can misplace such a shell. At a charge of −1 the extra electrons spread widely from each of the search's usual starting structures that settled in PBEsol, whose conduction band lies too low. So four distorted starting structures were relaxed again at a k-point where that band lies 0.35 eV higher. None gave a settled structure with those electrons localised in the gap. A DX centre isn't ruled out.", "These further numbers aren't settled. A state at a charge of 0 isn't counted, since some of the charge is in a band. If it is counted, then by HSE06's own states, at +1 and 0, (+1/0) lies 0.22 eV inside the conduction band. The energy of so spread an electron depends on the cell. At its one k-point, the perfect crystal's lowest empty level lies 0.38 eV above the conduction-band bottom, and the electron gains up to 0.13 eV by exchange with itself.", "The remaining notes are on the crystal's structure and ground state.", "In r²SCAN, a gap as narrow as this crystal's is often half the real one, or less."], "on_the_method": {"known_error": "Twenty donors' levels were 0.13 eV from measured ones on average, but the eight deeper than 0.1 eV were 0.3 off and the worst 1.2."}}, "run_times": {"this_property": ["Our DFT code, r²SCAN single point (16 atoms, 48 k-points): 12 s on 4 vCPUs (AMD EPYC).", "Our DFT code, HSE06 single point with band energies (16 atoms, 96 k-points, bands at 2 k-points): 3.9 min on 16 vCPUs (AMD EPYC).", "Our DFT code, r²SCAN single point with band energies (16 atoms, 96 k-points, bands at 4 k-points): 17 s on 4 vCPUs (AMD EPYC).", "Our DFT code, r²SCAN DFPT permittivity and Born charges with their ground state (16 atoms, 40 k-points): 3.6 min on 16 vCPUs (AMD EPYC).", "Our DFT code, r²SCAN DFPT Γ-point phonons with their ground state (16 atoms, 40 k-points): 23 min on 16 vCPUs (AMD EPYC).", "pydefect, finite-size charge corrections, 10 runs: 2 to 3 s each on 4 vCPUs, summing to 23 s.", "Its runs, timed or not, include those on the perfect crystal, and the semilocal search for the defect's structures."]}}